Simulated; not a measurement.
{"formula": "Li2NbO3", "space_group": "Immm", "property": "Bader charges", "method": {"name": "r²SCAN, with Bader's analysis of the density", "program": "our DFT code", "known_error": "In our tests on over 100 crystals, our DFT code's and VASP's mean charges of an element differed by 0.01 e in the median, and by about 0.3 e at most, in perchlorates, where our DFT code's match a calculation with all the electrons."}, "notes": ["Sites are numbered by element in the order of the structure's list, and are given only where an element's atoms differ by 0.05 e or more.", "A Bader charge is not an oxidation state: in a salt it's usually smaller, and in an alloy it also counts how the atoms share the space.", "Our own script averages the atoms' charges, and gives any maximum of the density on a bond between two like atoms of a non-metal or metalloid to those atoms.", "Electrons between the atoms, as in an electride, count as an atom's unless the density has a maximum there."], "structure": {"cell": {"a": 2.883, "b": 4.006, "c": 9.5}, "sites": [["Li", "4i", 0, 0, 0.3106], ["Nb", "2a", 0, 0, 0], ["O", "2d", 0.5, 0, 0.5], ["O", "4j", 0.5, 0, 0.1604]], "relaxed_in": "r²SCAN", "starting_structure": "a calculated one from the Alexandria database"}, "values": {"mean_charges_e": {"Li": 0.9, "Nb": 2.41, "O": -1.4}, "charges_of_unlike_sites_e": {"O1": -1.35, "O2": -1.43}, "mean_basin_volumes_Å3": {"Li": 2.8, "Nb": 10.0, "O": 13.1}}, "ground_state": {"method": "r²SCAN", "program": "our DFT code", "energy_above_hull_meV_per_atom": 82, "magnetic_order": "none"}, "run_times": {"this_property": ["Our DFT code, r²SCAN single point with Bader charges (6 atoms, 1,728 k-points): 10 s on 4 vCPUs (AMD EPYC)."]}}